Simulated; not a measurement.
{"formula": "KLi2(OH)3", "space_group": "P2_1/m", "property": "electric field gradients and quadrupole couplings", "method": {"name": "r²SCAN+rVV10", "program": "dft", "known_error": "In our tests on 74 crystals, 83 quadrupole couplings of various elements lay typically 10% from the measured ones, and within 25% four times in five, though small ones can be far off."}, "notes": ["The gradients are for atoms at rest. Vzz is the tensor's principal value of largest size. A coupling is the size of eQVzz/h, for the isotope's tabulated quadrupole moment Q (Stone, IAEA, INDC(NDS)-0833, 2021). A site's number counts its element's sites in the structure's order.", "Our tests had no ²H. Where water or a CH₃, NH₃ or NH₄ group turns, a measured coupling is an average, and can be far smaller.", "The remaining notes are on the crystal's structure and ground state.", "The gap in r²SCAN+rVV10 is typically 20 to 30% too narrow, by our tests."], "caution": "Some of these results are doubtful; see the notes after them.", "values": {"sites": {"K": {"Vzz_1e21_V_per_m2": 0.7, "asymmetry": 0.56, "isotope": "39K", "quadrupole_coupling_size_MHz": 1.02, "highest_NQR_line_MHz": 0.534}, "Li": {"Vzz_1e21_V_per_m2": 0.103, "asymmetry": 0.94, "Vzz_axis": "at 89° to its shortest bond (to O)", "isotope": "7Li", "quadrupole_coupling_size_MHz": 0.1, "highest_NQR_line_MHz": 0.057}, "O1": {"Vzz_1e21_V_per_m2": 11.8, "asymmetry": 0.13, "isotope": "17O", "quadrupole_coupling_size_MHz": 7.32, "highest_NQR_line_MHz": 2.19}, "O2": {"Vzz_1e21_V_per_m2": 11.7, "asymmetry": 0.03, "isotope": "17O", "quadrupole_coupling_size_MHz": 7.23, "highest_NQR_line_MHz": 2.17}, "O3": {"Vzz_1e21_V_per_m2": 12.8, "asymmetry": 0.06, "isotope": "17O", "quadrupole_coupling_size_MHz": 7.94, "highest_NQR_line_MHz": 2.38}, "H1": {"Vzz_1e21_V_per_m2": 4.35, "asymmetry": 0.03, "isotope": "2H", "quadrupole_coupling_size_MHz": 0.301, "highest_NQR_line_MHz": 0.228}, "H2": {"Vzz_1e21_V_per_m2": 3.76, "asymmetry": 0.01, "isotope": "2H", "quadrupole_coupling_size_MHz": 0.26, "highest_NQR_line_MHz": 0.196}, "H3": {"Vzz_1e21_V_per_m2": 3.8, "asymmetry": 0.01, "isotope": "2H", "quadrupole_coupling_size_MHz": 0.262, "highest_NQR_line_MHz": 0.198}}}, "structure": {"cell": {"a": 5.663, "b": 5.034, "c": 5.946, "beta": 102.48}, "sites": [["K", "2e", 0.1579, 0.25, 0.2734], ["Li", "4f", 0.3487, 0.0043, 0.8156], ["O", "2e", 0.0881, 0.25, 0.7967], ["O", "2e", 0.6182, 0.25, 0.9207], ["O", "2e", 0.6763, 0.25, 0.4203], ["H", "2e", 0.6135, 0.25, 0.5586], ["H", "2e", 0.7806, 0.25, 0.8906], ["H", "2e", 0.9687, 0.25, 0.6518]], "relaxed_in": "r²SCAN+rVV10", "starting_structure": "a calculated one from the Materials Project"}, "ground_state": {"method": "r²SCAN+rVV10", "program": "dft", "energy_above_hull_meV_per_atom": 0, "magnetic_order": "none"}, "notes_on_the_results": {"notes": ["Where the asymmetry is near 1, Vzz's sign and axis say little.", "The remaining notes are on the crystal's structure and ground state.", "Learned potentials relaxed some other structures of this formula and put them higher, and DFT didn't calculate them, so one may still be lower."]}, "run_times": {"this_property": ["r²SCAN+rVV10 single point with electric field gradients (18 atoms, 240 k-points): 7 s on 16 vCPUs (AMD EPYC)."]}}